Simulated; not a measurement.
{"formula": "K2Co3O6", "space_group": "C2", "property": "band gap", "method": {"name": "HSE06, without phonons or spin–orbit coupling", "program": "dft", "known_error": "In our tests on 44 magnetic insulators of 3d metals, HSE06 missed the measured gap, mostly an edge of absorption, by 0.7 eV on average, and was usually too wide."}, "notes": ["Whether the gap is direct is judged in the zone of the magnetic cell, which is twice as large as the crystal's primitive cell and folds its bands.", "Excitations within a partly filled d shell can absorb light far below this gap.", "The remaining notes are on the crystal's structure and ground state.", "The crystal's structure is within 0.1 Å of space group C2/m.", "r²SCAN+U can choose the wrong magnetic order, or give one to a crystal that really has none.", "With a U, an order of the d orbitals can distort a crystal far more than it really does."], "caution": "The crystal's structure or ground state is in some doubt; see the notes after the results.", "values": {"band_gap_eV": 2.83, "gap_type": "indirect", "least_direct_gap_eV": 2.88, "sizes_of_the_largest_moments_within_atomic_spheres_μB": {"Co": 1.07}}, "structure": {"cell": {"a": 4.962, "b": 8.594, "c": 6.251, "beta": 105.01}, "sites": [["K", "2a", 0, 0, 0], ["K", "2a", 0, 0.3321, 0], ["Co", "2b", 0, 0.1691, 0.5], ["Co", "2b", 0, 0.5031, 0.5], ["Co", "2b", 0, 0.8354, 0.5], ["O", "4c", 0.217, 0.3376, 0.6589], ["O", "4c", 0.2166, 0.6673, 0.66], ["O", "4c", 0.223, 0.0026, 0.6595]], "relaxed_in": "r²SCAN+U (U = 2.3 eV on Co)", "starting_structure": "a calculated one, made by putting other elements into a structure from the Materials Project or the Crystallography Open Database and relaxing it with the learned potential PET-OMat"}, "ground_state": {"method": "r²SCAN+U", "program": "dft", "energy_above_hull_meV_per_atom": 25, "band_gap_eV": 1.77, "magnetic_order": "antiferromagnetic"}, "notes_on_the_results": {"notes": ["The remaining notes are on the crystal's structure and ground state.", "The crystal's relaxation began in space group C2/m with 11 atoms in the primitive cell, and didn't keep that symmetry.", "Another structure of this formula, one from our own calculations in space group C2/m too but with its atoms arranged differently, lies 10 meV per atom below the crystal."]}, "run_times": {"this_property": ["HSE06 single point with band energies (22 atoms, 40 k-points, bands at 5 k-points, spin-polarised): 3.8 min on 16 vCPUs (Intel Xeon)."]}}